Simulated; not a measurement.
{"formula": "SrMg2AuSi", "space_group": "I4mm", "property": "relaxed structure and formation energy", "method": {"name": "r²SCAN", "program": "our DFT code", "known_error": "On alloys and other crystals with few anions or none in our tests, it missed measured formation enthalpies by 0.05 eV per atom and volumes by 1.5% on average. Its competing phases and elements may have used one too. Put on one zero, their energies agreed within 0.13 meV per atom in nine of ten, but about one magnetic run in fifty ended in another state."}, "notes": ["A learned potential took the relaxation's first steps, and DFT finished it. No distortion of lower symmetry was looked for, except any that an order of spins or orbitals brings, so the crystal may be unstable against one.", "The values with spin–orbit coupling rest on a further run, with no atom moved. All the others leave it out. In our tests on six compounds, our DFT code and VASP differed by 0.01 eV per atom on average in the coupling's effect on the formation energy.", "The hull is built from a list of measured and predicted phases of these elements, in the same method. Most of those were relaxed by a learned potential and then loosely by DFT, which in a few left the potential's cell as it was.", "In our tests the cohesive energies of 22 transition metals missed by 0.4 eV per atom on average, and a compound carries its elements' errors in proportion.", "The states at the Fermi level are averaged over about 0.1 eV.", "The formation energy is relative to fcc Sr (ferromagnetic in r²SCAN, unlike the real metal; the moments lower that metal by about 8 meV per Sr atom), hcp Mg, fcc Au and diamond Si.", "Our list of phases has no other structure of this formula, so none was compared."], "structure": {"cell": {"a": 4.446, "c": 11.611}, "sites": [["Sr", "2a", 0, 0, 0], ["Mg", "4b", 0, 0.5, 0.2401], ["Au", "2a", 0, 0, 0.385], ["Si", "2a", 0, 0, 0.6012]], "relaxed_in": "r²SCAN", "before_relaxation": {"source": "a calculated one from the Open Quantum Materials Database", "space_group": "I4mm", "cell": {"a": 4.453, "c": 11.738}, "sites": [["Sr", "2a", 0, 0, 0], ["Mg", "4b", 0, 0.5, 0.239], ["Au", "2a", 0, 0, 0.3852], ["Si", "2a", 0, 0, 0.601]]}}, "values": {"formation_energy_eV_per_atom": -0.55, "energy_above_hull_meV_per_atom": 7, "cohesive_energy_eV_per_atom": 3.21, "band_gap_eV": 0.0, "states_at_fermi_level_per_eV_per_atom": 0.37, "unenhanced_sommerfeld_coefficient_mJ_per_K2_per_mol_of_atoms": 0.87, "density_g_per_cm3": 5.23, "volume_Å3_per_atom": 22.95, "magnetic_order": "none", "formation_energy_with_spin_orbit_eV_per_atom": -0.563, "band_gap_with_spin_orbit_eV": 0.0, "states_at_fermi_level_with_spin_orbit_per_eV_per_atom": 0.37, "dimensions_of_bonding": 3, "is_polar": true, "nearest_neighbours_Å": {"Au–Si": 2.51, "Mg–Si": 2.75, "Sr–Si": 3.36}, "neighbours": {"Sr": "4 Si at 3.36 Å, 4 Au at 3.42 Å and 8 Mg (4 at 3.57 and 4 at 3.75 Å)", "Mg": "2 Si at 2.75 Å, 2 Au at 2.79 Å, 4 Mg at 3.14 Å and 4 Sr (2 at 3.57 and 2 at 3.75 Å)", "Au": "1 Si at 2.51 Å, 4 Mg at 2.79 Å and 4 Sr at 3.42 Å", "Si": "1 Au at 2.51 Å, 4 Mg at 2.75 Å and 4 Sr at 3.36 Å"}, "lowest_mixture_of_other_formulas": [{"formula": "Sr2Mg12Au7", "space_group": "P-6", "share_of_atoms": 0.4, "formation_energy_eV_per_atom": -0.567, "structure_is_from": "Alexandria"}, {"formula": "SrMgSi", "space_group": "P4/nmm", "share_of_atoms": 0.257, "formation_energy_eV_per_atom": -0.477, "structure_is_by_analogy": true}, {"formula": "Sr2AuSi3", "space_group": "Fmmm", "share_of_atoms": 0.229, "formation_energy_eV_per_atom": -0.692, "structure_is_from": "OQMD"}, {"formula": "Mg3Au", "space_group": "P6_3cm", "share_of_atoms": 0.114, "formation_energy_eV_per_atom": -0.434, "structure_is_from": "the Materials Project"}], "energy_above_that_mixture_meV_per_atom": 7}, "notes_on_the_results": {"notes": ["No moments survive from a start with parallel spins. The first, coarse run had moments, which died in the relaxation."]}, "run_times": {"relaxation_and_ground_state": ["The learned potential PET-MAD, first guess at the structure, which DFT may not use (5 atoms): 10 s on 4 vCPUs (Intel Xeon).", "Our DFT code, r²SCAN single point, 4 runs (5 atoms): from 9 s (75 k-points, spin-polarised) to 15 s (864 k-points) on 4 vCPUs (AMD EPYC), summing to 43 s.", "Our DFT code, r²SCAN relaxation, 2 runs (5 atoms, 5 steps): 11 s (400 k-points, spin-polarised) and 11 s (864 k-points) on 16 vCPUs (AMD EPYC).", "Our DFT code, r²SCAN single point with band energies (5 atoms, 400 k-points, bands at 184 k-points): 19 s on 4 vCPUs (AMD EPYC).", "Our DFT code, r²SCAN single point with density of states (5 atoms, 147 k-points, 1,176-point k-mesh for the density of states): 11 s on 4 vCPUs (AMD EPYC).", "Our DFT code, r²SCAN+SOC single point with density of states (5 atoms, 147 k-points, 1,176-point k-mesh for the density of states): 11 s on 16 vCPUs (AMD EPYC).", "Together these used 14 vCPU-minutes."]}}